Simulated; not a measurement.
{"title": "Diffusion of Rh through CuAl₂, by Al vacancies", "series": ["Guests in CuAl₂, on the Al site", "Rh in intermetallic compounds, on a host atom's site"], "method": "Plane-wave PAW DFT in our DFT code, in a neutral periodic cell of the ideal crystal, of fixed size, at 0 K, with no zero-point energy or spin–orbit coupling. The learned potential PET-MAD-S 1.6 proposed starting structures, and gives none of the values. r²SCAN relaxed them with quicker settings: a 2×2×2 k-mesh, a smearing of 0.2 eV, coarser grids, larger cores for a host's late metals, and plane waves that fade out around 390 eV. r²SCAN's energies are single points at those structures, on a 6×6×5 mesh (interpolated from a coarser one) with that cutoff at 450 eV and a search for lower electronic and magnetic states, and are extrapolated from a smearing of 0.1 eV to none. PBEsol, RPBE and optB86b-vdW gave single points on the coarse mesh, with spin only where r²SCAN has moments and with those structures stretched to each one's own lattice, and take r²SCAN's correction for the mesh.", "search": "The potential found 28 forms and tried 137 paths between them. r²SCAN then made 31 relaxations, screened the saddles that could matter by single points, and made 26 climbing-image elastic bands, from bent starts. No saddle's vibrations were calculated. The search allows one vacancy, within 5.6 Å of the guest, and at most one host atom on a wrong site, so it leaves out clusters of vacancies. This is diffusion through the perfect lattice, while in a real film grain boundaries are often much faster.", "definitions": "The migration barrier is the highest saddle of the lowest path found on which the guest can travel without end, over the defect's lowest form. The pair has to travel as a whole, so the vacancy must also get round the guest, or leave it and come back. A binding energy is positive where the two attract. The activation energies are the highest saddle over the lone guest on its site, with and without the cost of making the vacancy, and hold at low temperature while few guests are paired. But where a vacancy costs less than the binding energy, most guests on these sites are paired in equilibrium, so the one with equilibrium vacancies counts from the pair, and equals the migration barrier. Clusters aren't allowed for. A guest that prefers another sort of site has to pay that difference too. A removed host atom goes to a reservoir at either of two limits. Each is where the host meets that pure element (face-centred cubic Cu; face-centred cubic Al) or, if that comes first, where the other element's vacancies cost nothing. Each method has its own limits, which are named as in r²SCAN. These are outer bounds, which ignore antisites, the host's other compounds and any that the guest would form. A relaxation volume is by how much the defect would swell the crystal at a fixed shape (which the bulk modulus also assumes), and directions are on the conventional cell's three axes.", "known_errors": "Against measurements, the main method's activation energies with equilibrium vacancies, taken at a pure element's chemical potential or midway between the two and not at these records' narrower limits, were 51% off on average (2.25 eV, and at worst 101% too high, for Mo in MoSi₂) for 10 cases in TiC, ZrC, NbC, NiAl, MoSi₂, TiSi₂, CoSi₂ and TiN, and 9 were too high. That misses our mark for the values. The other functionals erred alike. The cell's size and the search's limits explain a part. The rest, which wasn't tested, is probably that real samples are off stoichiometry, and diffuse by clusters of defects or along boundaries. So diffusion in a real film may be many decades faster. The barrier wasn't checked apart from the other terms. In tests, a final mesh 1.6 times as dense moved 9 barriers by 0.01 eV on average (0.4% of their size, and 0.03 eV at most), and 21 vacancies' formation energies by 0.03 eV on average (1.4% of their size, and 0.13 eV at most). Cells of twice the size moved 14 barriers by 0.09 eV on average (3.0% of their size, and 0.39 eV at most), and 12 vacancies' formation energies by 0.07 eV on average (2.3% of their size, and 0.29 eV at most). VASP in our DFT code's place moved 7 barriers by 0.01 eV on average (0.3% of their size, and 0.02 eV at most), and 4 vacancies' formation energies by 0.01 eV on average (0.3% of their size, and 0.02 eV at most). The search can miss a lower path or form. Of 53 routes that a test searched again, twice as hard and with other potentials, 4 ended with a saddle or a resting form over 0.1 eV lower, and 2 with one that much higher, by up to 23% of the barrier. Binding energies are less sure in proportion. The denser mesh moved 7 of them by 0.03 eV on average (9% of their size, and 0.06 eV at most), and the larger cells moved 10 by 0.04 eV (10%, and 0.14 eV at most).", "host": {"name": "CuAl₂", "structure": "the θ phase", "space_group": "I4/mcm (140)", "r²SCAN lattice constants, Å": [6.001, 6.001, 4.801], "r²SCAN bulk modulus, GPa": 114, "supercell": "96 sites, at least 12 Å from their images", "formation energy, eV per atom": {"r²SCAN": -0.16, "RPBE": -0.15, "optB86b-vdW": -0.16}, "r²SCAN mean Bader charges, e": {"Cu": -2.1, "Al": 1.06}, "r²SCAN chemical potentials, in eV from the pure elements'": {"Cu-rich": {"Cu": 0.0, "Al": -0.24}, "Al-rich": {"Cu": -0.48, "Al": 0.0}}}, "values": {"vacancy's formation energy, eV": {"against pure Al": {"r²SCAN": 1.33, "PBEsol": 1.5, "RPBE": 1.3, "optB86b-vdW": 1.4}, "Cu-rich": {"r²SCAN": 1.09, "PBEsol": 1.24, "RPBE": 1.07, "optB86b-vdW": 1.16}, "Al-rich": {"r²SCAN": 1.33, "PBEsol": 1.5, "RPBE": 1.3, "optB86b-vdW": 1.4}}, "activation energy with equilibrium vacancies, eV": {"Cu-rich": {"r²SCAN": 1.96, "PBEsol": 1.99, "RPBE": 1.68, "optB86b-vdW": 1.82}, "Al-rich": {"r²SCAN": 2.2, "PBEsol": 2.26, "RPBE": 1.91, "optB86b-vdW": 2.06}}, "binding energy of the lowest pair, eV": {"r²SCAN": 0.15}, "activation energy at a fixed concentration of vacancies, eV": {"r²SCAN": 0.88, "PBEsol": 0.75, "RPBE": 0.61, "optB86b-vdW": 0.67}, "r²SCAN binding energy of a pair 4.88 Å apart, partly with the quicker settings, eV": -0.02, "the path's highest hop that moves the guest": {"in which": "the guest moves 2.71 Å", "its top over the lowest pair, eV": {"r²SCAN": 1.02, "PBEsol": 0.93, "RPBE": 0.78, "optB86b-vdW": 0.84}}, "directions": "That barrier is for travel in all three dimensions."}, "the lowest form, in r²SCAN": {"form": "The guest is on a site of Al, 0.29 Å from its centre. Empty site: Al (3.1 Å from the guest).", "guest's nearest atoms' distances, Å": {"Al": [2.45, 2.78, 2.78, 2.78, 2.78, 2.86, 2.86, 3.02], "Cu": [2.73, 2.73, 2.74, 2.74]}, "guest's Bader charge, e": -1.66, "guest's Bader volume, Å³": 23.4, "guest's moment, μB": 0.0, "relaxation volume, Å³": -8.4, "atoms around the guest (x y z from it, Å)": "Al -1.70 1.76 0.00; Cu -0.79 -2.32 -1.19; Cu -0.79 -2.32 1.19; Cu 2.36 0.77 -1.17; Cu 2.36 0.77 1.17; Al 1.20 -1.19 -2.21; Al 1.20 -1.19 2.21; Al 0.32 1.75 2.15; Al 0.32 1.75 -2.15; Al -1.63 -0.20 2.34; Al -1.63 -0.20 -2.34; Al -2.75 -1.26 0.00; Al 1.28 -3.21 0.00; Al 3.21 -1.31 0.00"}, "the highest saddle, in r²SCAN": {"on a hop in which": "the guest moves 2.71 Å", "guest's nearest atoms' distances, Å": {"Al": [2.39, 2.45, 2.57, 2.86, 2.98], "Cu": [2.51, 2.76, 2.81]}, "guest's Bader charge, e": -1.84, "guest's Bader volume, Å³": 25.0, "guest's moment, μB": 0.0, "relaxation volume, Å³": -11.2, "atoms around the guest (x y z from it, Å)": "Al -1.47 1.06 1.56; Al 1.86 -0.06 1.60; Cu -0.47 -1.05 -2.23; Al -2.39 -0.06 -0.94; Cu -0.34 -0.93 2.57; Cu 1.67 -1.93 -1.19; Al -1.02 2.50 -0.94; Al 0.67 -2.68 1.12; Cu 2.59 1.94 0.23; Al 0.60 2.86 1.45; Al -2.30 -1.92 1.40; Al -1.29 -3.00 -1.00"}, "path": {"about": "Energies here are r²SCAN's with the quicker settings, over form A, which is the lowest with the final ones. These hops can be repeated without end, and each round advances the guest by 2.4 Å along [0 0 1] on average.", "forms": {"A": {"energy, eV": 0.0, "form": "The guest is on a site of Al, 0.29 Å from its centre. Empty site: Al (3.1 Å from the guest)."}, "B": {"energy, eV": 0.04, "form": "The guest is on a site of Al, 0.31 Å from its centre. Empty site: Al (3.0 Å from the guest)."}, "C": {"energy, eV": 0.28, "form": "The guest is on a site of Al, 0.45 Å from its centre. Empty site: Al (3.2 Å from the guest)."}, "D": {"energy, eV": 0.12, "form": "The guest is on a site of Al, 0.26 Å from its centre. Empty site: Al (3.4 Å from the guest)."}, "E": {"energy, eV": 0.14, "form": "The guest is on a site of Al, 0.44 Å from its centre. Empty or shared site: Cu (2.7 Å from the guest). An atom of Cu (3.6 Å from the guest) stands on a site of Al."}, "F": {"energy, eV": 0.11, "form": "The guest is on a site of Cu, 0.08 Å from its centre. Empty or shared site: Al (2.6 Å from the guest). An atom of Cu (2.7 Å from the guest) stands on a site of Al."}, "G": {"energy, eV": 0.14, "form": "The guest is on a site of Cu, 0.07 Å from its centre. Empty or shared site: Al (2.6 Å from the guest). An atom of Cu (2.7 Å from the guest) stands on a site of Al."}, "H": {"form": "The guest is on a site of Cu, 0.07 Å from its centre. Empty or shared site: Al (2.6 Å from the guest). An atom of Cu (2.7 Å from the guest) stands on a site of Al."}}, "hops": [{"from": "A", "to": "B", "in which": "an atom of Al moves 2.2 Å", "top, eV": 0.29}, {"from": "B", "to": "C", "in which": "an atom of Al moves 3.01 Å", "top, eV": 0.85}, {"from": "C", "to": "D", "in which": "an atom of Al moves 2.98 Å", "top, eV": 0.85}, {"from": "D", "to": "E", "in which": "an atom of Cu moves 2.67 Å", "top, eV": 0.82}, {"from": "E", "to": "F", "in which": "the guest moves 2.71 Å", "top, eV": 1.06}, {"from": "F", "to": "G", "in which": "an atom of Al moves 2.6 Å", "top, eV": 0.51}, {"from": "G", "to": "H", "in which": "an atom of Al moves 3.05 Å", "top, eV": 0.81}, {"from": "H", "to": "H", "in which": "an atom of Cu moves 3.13 Å", "top, eV": 0.67}, {"from": "H", "to": "G", "in which": "an atom of Al moves 3.05 Å", "top, eV": 0.81}, {"from": "G", "to": "F", "in which": "an atom of Al moves 2.6 Å", "top, eV": 0.51}, {"from": "F", "to": "E", "in which": "the guest moves 2.71 Å", "top, eV": 1.06}, {"from": "E", "to": "D", "in which": "an atom of Cu moves 2.67 Å", "top, eV": 0.82}, {"from": "D", "to": "C", "in which": "an atom of Al moves 2.98 Å", "top, eV": 0.85}, {"from": "C", "to": "B", "in which": "an atom of Al moves 3.01 Å", "top, eV": 0.85}, {"from": "B", "to": "A", "in which": "an atom of Al moves 2.2 Å", "top, eV": 0.29}]}, "run_times": ["r²SCAN relaxation of the perfect supercell, in our DFT code (96 atoms): 31 s on 16 vCPUs (AMD EPYC).", "r²SCAN single points at the full cutoff, on the fine mesh with a search for lower electronic states, and on the coarse mesh, in our DFT code, 12 runs (95 to 96 atoms): 376 to 958 s each on 16 vCPUs (AMD EPYC, Intel Xeon).", "single points in PBEsol, RPBE, optB86b-vdW, in our DFT code, 4 runs (95 to 96 atoms): 53 to 1,241 s each on 8 vCPUs (AMD EPYC, Intel Xeon).", "relaxations of a reference crystal or molecule in each functional, in our DFT code, 8 runs (1 to 6 atoms): 5 to 119 s each on 8 vCPUs (AMD EPYC).", "a search for forms and paths with the learned potential PET-MAD-S 1.6, which only proposes structures (95 atoms): 1,398 s on 8 vCPUs (AMD EPYC).", "a stretch of the search for the lowest path, which is many r²SCAN relaxations and elastic bands, in our DFT code, 2 runs (95 atoms): 627 to 2,822 s each on 16 vCPUs (AMD EPYC).", "a search for single sites' forms with the learned potential PET-MAD-S 1.6, which only proposes structures, 2 runs (95 to 96 atoms): 95 to 171 s each on 4 vCPUs (AMD EPYC, Intel Xeon).", "r²SCAN relaxations of one site, in our DFT code, 2 runs (95 to 96 atoms): 47 to 135 s each on 8 vCPUs (AMD EPYC, Intel Xeon)."]}